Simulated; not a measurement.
{"formula": "MgTi3V5O16", "space_group": "P1", "property": "magnetic ordering temperature, exchange couplings and magnons", "method": {"name": "r²SCAN+U (U = 1.4 eV on Ti and 1 eV on V) fit to collinear orders' energies, with a classical Monte Carlo", "program": "The DFT code and UppASD 6.0.2", "known_error": "On oxides and fluorides with a U it was mostly too low, and came within a quarter of the measured ordering temperature for 7 of 9 in our first test but only 1 of 11 in a second, where it gave 0.1 to 2 times the measured one, and it was far too high for a ferromagnetic iodide."}, "notes": ["The couplings are from the energies of collinear orders, with the relaxed crystal held. 23 runs were made, in cells of up to 50 atoms. The k-meshes have 45 to 75 points.", "The Curie–Weiss temperature is much rougher than an ordering temperature, and can have the wrong sign where couplings compete.", "A coupling's neighbours are the number of such pairs that an atom of its first site has, on average.", "With a U the couplings and magnons may still be too strong. Classical spins order too low, which can hide that in the temperature.", "An element's sites are numbered as they come in the structure.", "The remaining notes are on the crystal's structure and ground state.", "In our tests on oxides, the gap in r²SCAN with a U missed measured ones by 0.5 eV on average, and was about as often too wide as too narrow.", "r²SCAN+U can choose the wrong magnetic order, or give one to a crystal that really has none."], "values": {"curie_temperature_K": 68, "mean_field_temperature_K": 180, "curie_weiss_temperature_K": 146, "model_keeps_the_order": true, "magnon_bandwidth_meV": 138, "spin_wave_stiffness_meV_Å2": 53, "exchange_stiffness_pJ_per_m": 0.54, "mean_spins_with_what_they_induce_μB": {"V1": 2.0, "V2": 2.0, "V3": 1.0, "V4": 1.0, "V5": 1.0}, "chief_couplings": [{"pair": "V1–V5", "distance_Å": 2.87, "neighbours": 1, "J_meV": 11.0}, {"pair": "V3–V5", "distance_Å": 2.93, "neighbours": 1, "J_meV": 2.9}, {"pair": "V3–V5", "distance_Å": 3.01, "neighbours": 1, "J_meV": 2.4}, {"pair": "V3–V5", "distance_Å": 4.78, "neighbours": 1, "J_meV": 2.4}, {"pair": "V1–V3", "distance_Å": 3.02, "neighbours": 1, "J_meV": 10.3}, {"pair": "V2–V4", "distance_Å": 3.21, "neighbours": 1, "J_meV": 3.4}, {"pair": "V2–V3", "distance_Å": 3.45, "neighbours": 1, "J_meV": 19.1}, {"pair": "V2–V3", "distance_Å": 3.56, "neighbours": 1, "J_meV": 4.0}, {"pair": "V2–V5", "distance_Å": 3.47, "neighbours": 1, "J_meV": 7.7}, {"pair": "V2–V5", "distance_Å": 3.75, "neighbours": 1, "J_meV": 4.0}, {"pair": "V1–V4", "distance_Å": 3.54, "neighbours": 1, "J_meV": 36.3}, {"pair": "V1–V4", "distance_Å": 3.6, "neighbours": 1, "J_meV": 4.7}, {"pair": "V4–V5", "distance_Å": 4.58, "neighbours": 1, "J_meV": -1.0}, {"pair": "V3–V4", "distance_Å": 4.89, "neighbours": 1, "J_meV": 1.6}, {"pair": "V3–V4", "distance_Å": 4.93, "neighbours": 1, "J_meV": -1.4}]}, "structure": {"cell": {"a": 5.85, "b": 5.882, "c": 9.174, "alpha": 89.85, "beta": 89.1, "gamma": 60.39}, "sites": [["Mg", "1a", -0.0027, 0.0032, -0.0005], ["Ti", "1a", 0.4995, 0.0009, 0.8099], ["Ti", "1a", 0.8734, 0.777, 0.3301], ["Ti", "1a", 1.0043, 0.5145, 0.822], ["V", "1a", 0.0183, 0.9961, 0.5898], ["V", "1a", 0.3388, 0.3288, 0.1046], ["V", "1a", 0.3489, 0.8341, 0.3129], ["V", "1a", 0.5198, 0.4937, 0.8095], ["V", "1a", 0.8123, 0.3128, 0.3348], ["O", "1a", 0.0004, 0.9849, 0.2106], ["O", "1a", 0.0084, 0.4711, 0.217], ["O", "1a", 0.1478, 0.1285, 0.4458], ["O", "1a", 0.1541, 0.6994, 0.4437], ["O", "1a", 0.1851, 0.1885, 0.9472], ["O", "1a", 0.1898, 0.629, 0.9464], ["O", "1a", 0.3302, 0.8355, 0.717], ["O", "1a", 0.3328, 0.3343, 0.7129], ["O", "1a", 0.5004, 0.4846, 0.2186], ["O", "1a", 0.497, 0.9854, 0.2152], ["O", "1a", 0.6256, 0.1868, 0.9471], ["O", "1a", 0.6674, 0.6519, 0.4254], ["O", "1a", 0.667, 0.67, 0.9213], ["O", "1a", 0.7165, 0.133, 0.4494], ["O", "1a", 0.8275, 0.329, 0.7163], ["O", "1a", 0.8417, 0.8357, 0.7156]], "relaxed_in": "r²SCAN+U (U = 1.4 eV on Ti and 1 eV on V)", "starting_structure": "a calculated one from the Alexandria database"}, "ground_state": {"method": "r²SCAN+U", "program": "dft", "energy_above_hull_meV_per_atom": 73, "magnetic_order": "ferromagnetic"}, "notes_on_the_results": {"notes": ["They are fitted to E = −Σ J e·e over pairs of unit vectors, so a positive J favours parallel spins. There are 16 couplings, out to 4.9 Å, which take in those of longer bonds. Of the couplings, 1 is too small to tell from none, and taken as none. The fit misses the energies by 0.30 meV per spin, where those energies span 40 meV per spin.", "All of one atom's couplings add up to: V1 +62.3, V2 +38.2, V3 +41.3, V4 +43.6, V5 +29.4 meV.", "In the model this order is stable against every small turn, so no spiral, canting or other order lies lower.", "The magnons are from linear spin-wave theory without anisotropy. Their stiffness is the geometric mean of three principal values that run from 22 to 84 meV Å².", "With the same couplings, quantum spins that all had one S would have mean-field and Curie–Weiss temperatures (S + 1)/S times as large as these classical ones. But the model's moments differ in size, and if the real spins do too, no such factor holds."]}, "run_times": {"this_property": ["r²SCAN+U single point, 23 runs (spin-polarised): from 37 s (25 atoms, 75 k-points) to 2.0 min (50 atoms, 45 k-points) on 16 vCPUs (AMD EPYC), summing to 27 min.", "UppASD, classical Heisenberg Monte Carlo temperature scan with the model's ground state and spin waves (5 spins and 15 couplings per cell, supercells of some thousands of spins): 29 s on 16 vCPUs (AMD EPYC).", "Together these used 7.4 vCPU-hours."]}}